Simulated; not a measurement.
{"formula": "C11H9N5OS", "space_group": "P-1", "property": "electric field gradients and quadrupole couplings", "method": {"name": "r²SCAN+rVV10", "program": "dft", "known_error": "In our tests on 74 crystals, 83 quadrupole couplings of various elements lay typically 10% from the measured ones, and within 25% four times in five, though small ones can be far off."}, "notes": ["The gradients are for atoms at rest. Vzz is the tensor's principal value of largest size. A coupling is the size of eQVzz/h, for the isotope's tabulated quadrupole moment Q (Stone, IAEA, INDC(NDS)-0833, 2021). A site's number counts its element's sites in the structure's order.", "Our tests had no ²H, and no ¹⁴N in a molecule. Where water or a CH₃, NH₃ or NH₄ group turns, a measured coupling is an average, and can be far smaller.", "The remaining notes are on the crystal's structure and ground state.", "In a crystal of molecules, the gap in r²SCAN+rVV10 was typically 35 to 45% narrower than by G₀W₀ in our tests."], "caution": "Some of these results are doubtful; see the notes after them.", "values": {"sites": {"C1": {"Vzz_1e21_V_per_m2": 2.93, "asymmetry": 0.15}, "C2": {"Vzz_1e21_V_per_m2": 3.01, "asymmetry": 0.14}, "C3": {"Vzz_1e21_V_per_m2": 2.81, "asymmetry": 0.13}, "C4": {"Vzz_1e21_V_per_m2": 3.15, "asymmetry": 0.06}, "C5": {"Vzz_1e21_V_per_m2": 2.32, "asymmetry": 0.68}, "C6": {"Vzz_1e21_V_per_m2": 3.04, "asymmetry": 0.14}, "C7": {"Vzz_1e21_V_per_m2": -1.71, "asymmetry": 0.44}, "C8": {"Vzz_1e21_V_per_m2": -2.79, "asymmetry": 0.29}, "C9": {"Vzz_1e21_V_per_m2": -2.44, "asymmetry": 0.15}, "C10": {"Vzz_1e21_V_per_m2": -2.95, "asymmetry": 0.65}, "C11": {"Vzz_1e21_V_per_m2": 3.49, "asymmetry": 0.77}, "H1": {"Vzz_1e21_V_per_m2": 2.9, "asymmetry": 0.07, "isotope": "2H", "quadrupole_coupling_size_MHz": 0.2, "highest_NQR_line_MHz": 0.153}, "H2": {"Vzz_1e21_V_per_m2": 2.85, "asymmetry": 0.07, "isotope": "2H", "quadrupole_coupling_size_MHz": 0.197, "highest_NQR_line_MHz": 0.151}, "H3": {"Vzz_1e21_V_per_m2": 2.87, "asymmetry": 0.06, "isotope": "2H", "quadrupole_coupling_size_MHz": 0.199, "highest_NQR_line_MHz": 0.152}, "H4": {"Vzz_1e21_V_per_m2": 2.9, "asymmetry": 0.06, "isotope": "2H", "quadrupole_coupling_size_MHz": 0.2, "highest_NQR_line_MHz": 0.153}, "H5": {"Vzz_1e21_V_per_m2": 2.85, "asymmetry": 0.08, "isotope": "2H", "quadrupole_coupling_size_MHz": 0.197, "highest_NQR_line_MHz": 0.152}, "H6": {"Vzz_1e21_V_per_m2": 2.01, "asymmetry": 0.23, "isotope": "2H", "quadrupole_coupling_size_MHz": 0.139, "highest_NQR_line_MHz": 0.112}, "H7": {"Vzz_1e21_V_per_m2": 2.87, "asymmetry": 0.08, "isotope": "2H", "quadrupole_coupling_size_MHz": 0.198, "highest_NQR_line_MHz": 0.153}, "H8": {"Vzz_1e21_V_per_m2": 2.64, "asymmetry": 0.08, "isotope": "2H", "quadrupole_coupling_size_MHz": 0.182, "highest_NQR_line_MHz": 0.14}, "H9": {"Vzz_1e21_V_per_m2": 2.62, "asymmetry": 0.06, "isotope": "2H", "quadrupole_coupling_size_MHz": 0.181, "highest_NQR_line_MHz": 0.139}, "O": {"Vzz_1e21_V_per_m2": 13.7, "asymmetry": 0.18, "isotope": "17O", "quadrupole_coupling_size_MHz": 8.5, "highest_NQR_line_MHz": 2.53}, "N1": {"Vzz_1e21_V_per_m2": -8.03, "asymmetry": 0.41, "Vzz_axis": "at 66° to its shortest bond (to N)", "isotope": "14N", "quadrupole_coupling_size_MHz": 3.97, "highest_NQR_line_MHz": 3.39}, "N2": {"Vzz_1e21_V_per_m2": 7.12, "asymmetry": 0.82, "Vzz_axis": "at 77° to the line to its nearest atom, an H", "isotope": "14N", "quadrupole_coupling_size_MHz": 3.52, "highest_NQR_line_MHz": 3.36}, "N3": {"Vzz_1e21_V_per_m2": -8.33, "asymmetry": 0.89, "Vzz_axis": "at 46° to its shortest bond (to N)", "isotope": "14N", "quadrupole_coupling_size_MHz": 4.12, "highest_NQR_line_MHz": 4.01}, "N4": {"Vzz_1e21_V_per_m2": -8.96, "asymmetry": 0.66, "Vzz_axis": "at 35° to its shortest bond (to C)", "isotope": "14N", "quadrupole_coupling_size_MHz": 4.43, "highest_NQR_line_MHz": 4.05}, "N5": {"Vzz_1e21_V_per_m2": -5.53, "asymmetry": 0.47, "Vzz_axis": "at 89° to its shortest bond (to N)", "isotope": "14N", "quadrupole_coupling_size_MHz": 2.73, "highest_NQR_line_MHz": 2.37}, "S": {"Vzz_1e21_V_per_m2": 20.9, "asymmetry": 0.72, "isotope": "33S", "quadrupole_coupling_size_MHz": 35.0, "highest_NQR_line_MHz": 19.0}}}, "structure": {"cell": {"a": 7.825, "b": 8.652, "c": 8.683, "alpha": 106.67, "beta": 97.22, "gamma": 95.15}, "sites": [["C", "2i", 0.0005, 0.3762, 0.2942], ["C", "2i", 0.0232, 0.7873, 0.7973], ["C", "2i", 0.0755, 0.5104, 0.7673], ["C", "2i", 0.1211, 0.8362, 0.9524], ["C", "2i", 0.1761, 0.5595, 0.9222], ["C", "2i", 0.1967, 0.7234, 0.0148], ["C", "2i", 0.2631, 0.4441, 0.9864], ["C", "2i", 0.2884, 0.0376, 0.4586], ["C", "2i", 0.3458, 0.4632, 0.142], ["C", "2i", 0.4201, 0.2204, 0.3688], ["C", "2i", 0.4803, 0.7193, 0.7413], ["H", "2i", 0.0297, 0.123, 0.2532], ["H", "2i", 0.054, 0.3827, 0.6971], ["H", "2i", 0.0791, 0.4155, 0.4141], ["H", "2i", 0.143, 0.9635, 1.0232], ["H", "2i", 0.2745, 0.7635, 0.1348], ["H", "2i", 0.279, 0.219, 0.6846], ["H", "2i", 0.3621, 0.561, 0.2545], ["H", "2i", 0.3929, 0.6105, 0.6687], ["H", "2i", 0.4049, 0.8127, 0.8006], ["O", "2i", 0.3613, 0.0592, 0.3282], ["N", "2i", 0.2839, 0.2929, 0.8926], ["N", "2i", 0.3043, 0.1875, 0.5639], ["N", "2i", 0.3741, 0.2191, 0.9799], ["N", "2i", 0.3881, 0.3022, 0.509], ["N", "2i", 0.4116, 0.3225, 0.1313], ["S", "2i", 0.2046, 0.8609, 0.4699]], "relaxed_in": "r²SCAN+rVV10", "starting_structure": "a measured one from the Crystallography Open Database"}, "ground_state": {"method": "r²SCAN+rVV10", "program": "dft", "energy_above_hull_meV_per_atom": 286, "magnetic_order": "none"}, "notes_on_the_results": {"notes": ["By Löwdin's projections, N1's p orbital along the axis of Vzz holds 1.50 electrons, and the two across it 1.13 each on average; N3's p orbital along the axis of Vzz holds 1.46 electrons, and the two across it 1.07 each on average; N4's p orbital along the axis of Vzz holds 1.55 electrons, and the two across it 1.11 each on average. These counts move charge from anions to cations, so they compare only between sites with like neighbours, and to about 0.03 electron. In our tests such counts followed large changes of a gradient, but not always those of about 10%.", "Where the asymmetry is near 1, Vzz's sign and axis say little.", "The remaining notes are on the crystal's structure and ground state.", "Its volume ends 6% smaller than in the measured structure from which it began. The calculation leaves out thermal and zero-point expansion."]}, "run_times": {"this_property": ["r²SCAN+rVV10 single point with electric field gradients (54 atoms, 96 k-points): 29 s on 16 vCPUs (Intel Xeon).", "r²SCAN+rVV10 single point (54 atoms, 96 k-points): 48 s on 16 vCPUs (Intel Xeon).", "Together these used 21 vCPU-minutes."]}}